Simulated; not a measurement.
{"formula": "Mn7Fe(PO4)12", "space_group": "P1", "property": "relaxed structure and formation energy", "method": {"name": "r²SCAN+U (U = 1.7 eV on Mn and 2.5 eV on Fe)", "program": "dft", "known_error": "On oxides and halides with a U in our tests, it missed measured formation enthalpies by 0.03 eV per atom and volumes by 1% on average. Its competing phases and elements may have used any of our builds. Put on one zero, their energies agreed within 0.13 meV per atom in nine of ten, but about one magnetic run in fifty ended in another state."}, "notes": ["The hull is built from a list of measured and predicted phases of these elements, in the same method. Most of those were relaxed by a learned potential and then loosely by DFT, which in a few left the potential's cell as it was.", "The energies of the metals with a U, and of O₂, F₂ and Cl₂, each have a shift that is fitted to measured formation enthalpies.", "The states at the Fermi level are averaged over about 0.1 eV.", "A label such as Mn1 counts that element's sites, in the structure's order.", "The formation energy is relative to Mn's fitted energy, Fe's fitted energy, black P (measured enthalpies usually start from red P or else from white P, which lies higher) and O₂'s fitted energy.", "r²SCAN+U can choose the wrong magnetic order, or give one to a crystal that really has none."], "caution": "Some of these results are doubtful; see the notes after them.", "structure": {"cell": {"a": 8.374, "b": 8.116, "c": 11.435, "alpha": 90.96, "beta": 90.15, "gamma": 90.07}, "sites": [["Mn", "1a", 0, 0, 0], ["Mn", "1a", -0.0015, 0.5009, 0.2676], ["Mn", "1a", 0.058, 0.5052, 0.7693], ["Mn", "1a", 0.0565, 1.0012, 0.5024], ["Mn", "1a", 0.4985, 0.502, 1.0027], ["Mn", "1a", 0.5552, 0.0043, 0.766], ["Mn", "1a", 0.5592, 0.4979, 0.5001], ["Fe", "1a", 0.4991, 1.0029, 0.2684], ["P", "1a", 0.1417, 0.8595, 0.2362], ["P", "1a", 0.1437, 0.3618, 0.0292], ["P", "1a", 0.2757, 0.2866, 0.378], ["P", "1a", 0.2796, 0.7875, 0.8763], ["P", "1a", 0.4106, 0.3593, 0.7363], ["P", "1a", 0.4117, 0.8607, 0.5291], ["P", "1a", 0.6466, 0.1473, 0.0322], ["P", "1a", 0.6442, 0.6378, 0.2426], ["P", "1a", 0.7773, 0.7167, 0.8937], ["P", "1a", 0.7793, 0.2173, 0.3955], ["P", "1a", 0.9135, 0.1411, 0.7405], ["P", "1a", 0.9108, 0.6453, 0.5328], ["O", "1a", 0.0467, 0.98, 0.1611], ["O", "1a", 0.028, 0.3785, 0.1312], ["O", "1a", 0.0285, 0.1233, 0.6387], ["O", "1a", 0.0045, 0.5241, 0.6089], ["O", "1a", 0.0895, 0.4732, 0.9291], ["O", "1a", 0.1042, 0.8897, 0.364], ["O", "1a", 0.0975, 0.6824, 0.1981], ["O", "1a", 0.1476, 0.1795, -0.0098], ["O", "1a", 0.151, 0.1909, 0.4454], ["O", "1a", 0.2023, 0.6851, 0.776], ["O", "1a", 0.2002, 0.4402, 0.3243], ["O", "1a", 0.1573, 0.8429, 0.9685], ["O", "1a", 0.2288, 0.3732, 0.7185], ["O", "1a", 0.2455, 0.9147, 0.5694], ["O", "1a", 0.3242, 0.8654, 0.2181], ["O", "1a", 0.3093, 0.4191, 0.0691], ["O", "1a", 0.3995, 0.3422, 0.4685], ["O", "1a", 0.356, 0.9394, 0.8229], ["O", "1a", 0.3459, 0.1874, 0.2739], ["O", "1a", 0.4031, 0.6894, 0.9434], ["O", "1a", 0.4122, 0.68, 0.4882], ["O", "1a", 0.4522, 0.1818, 0.6986], ["O", "1a", 0.451, 0.3884, 0.8646], ["O", "1a", 0.4641, 0.9795, 0.4326], ["O", "1a", 0.5275, 0.6224, 0.1404], ["O", "1a", 0.5548, 0.022, 0.1052], ["O", "1a", 0.5066, 0.4797, 0.6616], ["O", "1a", 0.5296, 0.8789, 0.6309], ["O", "1a", 0.6002, 0.1181, 0.9046], ["O", "1a", 0.5926, 0.5211, 0.34], ["O", "1a", 0.6022, 0.3226, 0.0702], ["O", "1a", 0.6489, 0.8182, 0.2834], ["O", "1a", 0.7063, 0.3186, 0.497], ["O", "1a", 0.6556, 0.8216, 0.8295], ["O", "1a", 0.6984, 0.5654, 0.9456], ["O", "1a", 0.6588, 0.1654, 0.3006], ["O", "1a", 0.7453, 0.0893, 0.7018], ["O", "1a", 0.7289, 0.633, 0.5495], ["O", "1a", 0.8292, 0.1363, 0.0433], ["O", "1a", 0.81, 0.5829, 0.2001], ["O", "1a", 0.8982, 0.6604, 0.8017], ["O", "1a", 0.8562, 0.0637, 0.4457], ["O", "1a", 0.9048, 0.3128, 0.3265], ["O", "1a", 0.853, 0.8192, 0.9949], ["O", "1a", 0.912, 0.3238, 0.7801], ["O", "1a", 0.9541, 0.8221, 0.5703], ["O", "1a", 0.9527, 0.6145, 0.4052], ["O", "1a", 0.9677, 0.0289, 0.8395]], "relaxed_in": "r²SCAN+U (U = 1.7 eV on Mn and 2.5 eV on Fe)", "before_relaxation": {"source": "a calculated one from the Materials Project", "space_group": "P1", "cell": {"a": 8.502, "b": 8.503, "c": 11.843, "alpha": 90, "beta": 90, "gamma": 90.01}, "sites": [["Mn", "1a", 0, 0, 0], ["Mn", "1a", 0.0005, 0.4998, 0.2652], ["Mn", "1a", 0.0708, 0.4996, 0.7649], ["Mn", "1a", 0.0714, 0.9991, 0.5003], ["Mn", "1a", 0.4999, 0.4998, 0.9998], ["Mn", "1a", 0.5712, 0.0003, 0.7646], ["Mn", "1a", 0.5705, 0.5005, 0.5005], ["Fe", "1a", 0.4988, 0.9997, 0.264], ["P", "1a", 0.142, 0.857, 0.2361], ["P", "1a", 0.1433, 0.3567, 0.0279], ["P", "1a", 0.2851, 0.2886, 0.3834], ["P", "1a", 0.2854, 0.7871, 0.8825], ["P", "1a", 0.4273, 0.3568, 0.737], ["P", "1a", 0.4269, 0.8558, 0.5289], ["P", "1a", 0.6435, 0.1434, 0.0265], ["P", "1a", 0.6434, 0.641, 0.2368], ["P", "1a", 0.7855, 0.7128, 0.8824], ["P", "1a", 0.7871, 0.2135, 0.3827], ["P", "1a", 0.9275, 0.1428, 0.7369], ["P", "1a", 0.9276, 0.6426, 0.5281], ["O", "1a", 0.0191, 0.9297, 0.1549], ["O", "1a", 0.022, 0.4286, 0.1102], ["O", "1a", 0.0495, 0.0709, 0.6548], ["O", "1a", 0.0495, 0.571, 0.6103], ["O", "1a", 0.097, 0.4088, 0.9093], ["O", "1a", 0.0972, 0.909, 0.3555], ["O", "1a", 0.1334, 0.6753, 0.2235], ["O", "1a", 0.1346, 0.1755, 0.0412], ["O", "1a", 0.1757, 0.1914, 0.4595], ["O", "1a", 0.176, 0.691, 0.806], ["O", "1a", 0.1941, 0.3986, 0.302], ["O", "1a", 0.1946, 0.896, 0.9641], ["O", "1a", 0.2581, 0.4032, 0.7059], ["O", "1a", 0.2576, 0.9031, 0.5601], ["O", "1a", 0.3087, 0.9019, 0.2044], ["O", "1a", 0.3126, 0.4032, 0.0589], ["O", "1a", 0.3756, 0.3973, 0.4653], ["O", "1a", 0.376, 0.8967, 0.8012], ["O", "1a", 0.391, 0.1943, 0.3058], ["O", "1a", 0.3949, 0.6911, 0.959], ["O", "1a", 0.4355, 0.6743, 0.5426], ["O", "1a", 0.4362, 0.1756, 0.7233], ["O", "1a", 0.4733, 0.4088, 0.8557], ["O", "1a", 0.4734, 0.9075, 0.412], ["O", "1a", 0.5212, 0.5682, 0.1554], ["O", "1a", 0.5227, 0.0719, 0.1065], ["O", "1a", 0.5494, 0.4289, 0.6551], ["O", "1a", 0.5493, 0.9281, 0.611], ["O", "1a", 0.5982, 0.0911, 0.9077], ["O", "1a", 0.5977, 0.5898, 0.3558], ["O", "1a", 0.6364, 0.325, 0.0403], ["O", "1a", 0.6389, 0.8201, 0.2227], ["O", "1a", 0.6763, 0.3088, 0.4591], ["O", "1a", 0.676, 0.8087, 0.8059], ["O", "1a", 0.6947, 0.6036, 0.9639], ["O", "1a", 0.6981, 0.1046, 0.3026], ["O", "1a", 0.7584, 0.0963, 0.7055], ["O", "1a", 0.7585, 0.5961, 0.5593], ["O", "1a", 0.8127, 0.0968, 0.0586], ["O", "1a", 0.8133, 0.5947, 0.2056], ["O", "1a", 0.876, 0.6033, 0.8011], ["O", "1a", 0.8769, 0.104, 0.4646], ["O", "1a", 0.8953, 0.3102, 0.3057], ["O", "1a", 0.8949, 0.8087, 0.9588], ["O", "1a", 0.9362, 0.3243, 0.7234], ["O", "1a", 0.9361, 0.8241, 0.5411], ["O", "1a", 0.9735, 0.5907, 0.4094], ["O", "1a", 0.9736, 0.0908, 0.8555]]}}, "values": {"formation_energy_eV_per_atom": -2.039, "energy_above_hull_meV_per_atom": 97, "band_gap_eV": 0.0, "states_at_fermi_level_per_eV_per_atom": 0.33, "unenhanced_sommerfeld_coefficient_mJ_per_K2_per_mol_of_atoms": 0.77, "density_g_per_cm3": 3.38, "volume_Å3_per_atom": 11.43, "magnetic_order": "ferrimagnetic", "kind_of_order_is_decided_in_this_method": false, "net_moment_μB_per_formula_unit": 9.0, "dimensions_of_bonding": 3, "is_polar": true, "nearest_neighbours_Å": {"P–O": 1.51, "Mn–O": 1.85, "Fe–O": 1.91}, "neighbours": {"Mn1, Mn2, Mn3, Mn4, Mn5 and Mn6": "6 O at 1.85 to 1.92 Å [MnO₆ octahedron, angles 85 to 97°]", "Mn7": "6 O (3 at 1.87, 2 at 1.91 and 1 at 1.93 Å) [MnO₆ octahedron, angles 86 to 96°]", "Fe": "6 O at 1.91 to 1.97 Å [FeO₆ octahedron, angles 86 to 97°]", "P1, P2, P3, P4, P5, P6, P7, P8, P9, P10, P11 and P12": "4 O at 1.51 to 1.55 Å", "O1, O2, O3, O4, O5, O6, O7, O8, O9, O10, O11, O12, O13, O14, O16, O17, O18, O20, O21, O22, O23, O25, O27, O28, O29, O30, O31, O33, O34, O35, O37, O38, O39, O40, O41, O42, O43, O44, O45, O46, O47 and O48": "1 P at 1.51 to 1.55 Å and 1 Mn at 1.85 to 1.93 Å (P–O–Mn 132 to 161°)", "O15, O19, O24, O26, O32 and O36": "1 P at 1.53 to 1.54 Å and 1 Fe at 1.91 to 1.97 Å (P–O–Fe 131 to 145°)"}, "lowest_mixture_of_other_formulas": [{"formula": "MnP2O7", "space_group": "P-1", "share_of_atoms": 0.588, "formation_energy_eV_per_atom": -2.249, "structure_is_from": "the Materials Project"}, {"formula": "MnPO4", "space_group": "P2_1/c", "share_of_atoms": 0.265, "formation_energy_eV_per_atom": -2.34, "structure_is_by_analogy": true}, {"formula": "FePO4", "space_group": "P-1", "share_of_atoms": 0.088, "formation_energy_eV_per_atom": -2.197, "structure_is_from": "the Materials Project"}, {"formula": "O2", "share_of_atoms": 0.059}], "energy_above_that_mixture_meV_per_atom": 97}, "notes_on_the_results": {"notes": ["DFT reaches this structure both by itself and after a learned potential has taken the relaxation's first steps. No distortion of lower symmetry was looked for, except any that an order of spins or orbitals brings, so the crystal may be unstable against one.", "The crystal's relaxation moved far from the starting structure.", "Through its 6 O, each Mn shares corners with 6 P. Through its 6 O, Fe shares corners with 6 P. Through its 4 O, each P shares corners with 3 to 4 Mn and 0 to 1 Fe.", "The FePO₄ in the mixture lies 17 meV per atom below a measured form, which is in space group P3_121 (COD 1518115).", "No other structure of this formula was found to lie lower.", "The magnetic order is undecided, since the lowest states are too close to rank with confidence.", "Occupations of the d shells' natural orbitals, out of 1 for each spin, with U = 2.5 eV on Fe and 1.7 eV on Mn: Mn1, majority 0.99 × 2, 0.98, 0.48, 0.46 and minority 0.29 × 2, 0.13, 0.12, 0.11; Mn2, majority 0.99, 0.98, 0.97, 0.47, 0.44 and minority 0.30 × 2, 0.14 × 2, 0.13; Mn3, majority 0.99 × 3, 0.45, 0.43 and minority 0.31, 0.30, 0.15, 0.13, 0.12; Mn4, majority 0.99 × 2, 0.98, 0.45, 0.43 and minority 0.30 × 2, 0.14, 0.13 × 2. Other sites are left out.", "The electrons with a U may settle in several states, and this is the lowest that a search found in this cell.", "Its Fermi level lies about 0.5 eV below a gap of about 1.5 eV, with 5 holes between them for every 68 atoms.", "The crystal comes out as a metal with its U, which suits insulators: a U favours moments, and an order of charges or orbitals that would open a gap can be missed."]}, "run_times": {"relaxation_and_ground_state": ["The learned potential PET-OMat, first guess at the structure, which DFT may not use (68 atoms): 30 s on 4 vCPUs (Intel Xeon).", "r²SCAN+U single point, 86 runs: from 16 s (68 atoms, 8 k-points, spin-polarised, light settings) to 21 min (136 atoms, 16 k-points, spin-polarised, light settings) on 16 vCPUs, summing to 3.7 h.", "r²SCAN+U search for the lowest filling of the orbitals, 3 runs (68 atoms, 4 k-points, spin-polarised, light settings): 42 s to 13 min each on 16 vCPUs, summing to 21 min.", "r²SCAN+U relaxation, 9 runs (spin-polarised): from 4.1 min (68 atoms, 60 k-points, 7 steps) to 26 min (136 atoms, 36 k-points, 9 steps) on 16 vCPUs, summing to 90 min.", "r²SCAN+U single point (68 atoms, 36 k-points, spin-polarised, light settings): 6.7 min on 16 vCPUs (Intel Xeon).", "r²SCAN+U single point with band energies, 2 runs (68 atoms, 144 k-points, spin-polarised): 8.3 min (bands at 14 k-points) and 9.9 min (bands at 132 k-points) on 16 vCPUs (Intel Xeon).", "Together these used 95 vCPU-hours."]}}